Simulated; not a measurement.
{"formula": "Ba2PtSi", "space_group": "R3m", "property": "Bader charges", "method": {"name": "r²SCAN+rVV10, with Bader's analysis of the density", "program": "our DFT code", "known_error": "In our tests on over 100 crystals, our DFT code's and VASP's mean charges of an element differed by 0.01 e in the median, and by about 0.3 e at most, in perchlorates, where our DFT code's match a calculation with all the electrons."}, "notes": ["A Bader charge is not an oxidation state: in a salt it's usually smaller, and in an alloy it also counts how the atoms share the space.", "Our own script averages the atoms' charges, and gives any maximum of the density on a bond between two like atoms of a non-metal or metalloid to those atoms.", "Electrons between the atoms, as in an electride, count as an atom's unless the density has a maximum there.", "The values leave out spin–orbit coupling."], "structure": {"cell": {"a": 4.336, "c": 26.757}, "sites": [["Ba", "3a", 0, 0, 0], ["Ba", "3a", 0, 0, 0.1624], ["Pt", "3a", 0, 0, 0.4145], ["Si", "3a", 0, 0, 0.7479]], "relaxed_in": "r²SCAN+rVV10", "starting_structure": "a calculated one from the Alexandria database"}, "values": {"mean_charges_e": {"Ba": 0.86, "Pt": -1.52, "Si": -0.19}, "mean_basin_volumes_Å3": {"Ba": 46.8, "Pt": 29.4, "Si": 22.2}}, "ground_state": {"method": "r²SCAN+rVV10", "program": "our DFT code", "energy_above_hull_meV_per_atom": 90, "magnetic_order": "none"}, "notes_on_the_results": {"notes": ["The remaining notes are on the crystal's structure and ground state.", "The crystal's relaxation began in space group Cm with 4 atoms in the primitive cell, and ended within 0.03 Å of the higher symmetry of space group R3m."]}, "run_times": {"this_property": ["Our DFT code, r²SCAN+rVV10 single point with Bader charges (4 atoms, 1,575 k-points): 36 s on 16 vCPUs (Intel Xeon)."]}}